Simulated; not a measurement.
{"formula": "MnFeAl2", "space_group": "Pmm2", "property": "relaxed structure and formation energy", "method": {"name": "r²SCAN", "program": "dft", "known_error": "On magnetic metals in our tests, it missed measured formation enthalpies by 0.08 eV per atom and volumes by 2% on average. Its competing phases and elements may have used any of our builds. Put on one zero, their energies agreed within 0.13 meV per atom in nine of ten, but about one magnetic run in fifty ended in another state."}, "notes": ["A learned potential took the relaxation's first steps, and DFT finished it. No distortion of lower symmetry was looked for, except any that an order of spins or orbitals brings, so the crystal may be unstable against one.", "In our tests the cohesive energies of 22 transition metals missed by 0.4 eV per atom on average, and a compound carries its elements' errors in proportion.", "The states at the Fermi level are averaged over about 0.1 eV.", "A label such as Al1 counts that element's sites, in the structure's order.", "The formation energy is relative to antiferromagnetic δ-Mn (lower in r²SCAN than its usual form), ferromagnetic bcc Fe and fcc Al.", "r²SCAN puts the magnetic metals Cr, Fe and Co too low in energy beside many of their compounds, so one that has been made can seem unstable, most of all where that element is among its competing phases. In our tests, the formation energies of CoSb, Co₂P, Zr₂Co, HfCo₂, FeGe, FeSi and Cr₃Si lay about 0.1 to 0.2 eV per atom above measured ones, but those of Pt's alloys with Cr or Fe (CrPt₃, FePt, FePt₃ and Fe₃Pt) lay about as far below.", "r²SCAN can give a metal moments that are too large, or that the real one lacks, and can choose the wrong order."], "structure": {"cell": {"a": 2.724, "b": 4.297, "c": 4.558}, "sites": [["Mn", "1a", 0, 0, 0], ["Fe", "1b", 0, 0.5, 0.3388], ["Al", "1c", 0.5, 0, 0.4896], ["Al", "1d", 0.5, 0.5, 0.8537]], "relaxed_in": "r²SCAN", "before_relaxation": {"source": "a calculated one from the Alexandria database", "space_group": "Pmm2", "cell": {"a": 2.72, "b": 4.265, "c": 4.458}, "sites": [["Mn", "1a", 0, 0, 0], ["Fe", "1b", 0, 0.5, 0.3553], ["Al", "1c", 0.5, 0, 0.49], ["Al", "1d", 0.5, 0.5, 0.8689]]}}, "values": {"formation_energy_eV_per_atom": -0.258, "energy_above_hull_meV_per_atom": 33, "cohesive_energy_eV_per_atom": 4.03, "band_gap_eV": 0.0, "states_at_fermi_level_per_eV_per_atom": 0.45, "unenhanced_sommerfeld_coefficient_mJ_per_K2_per_mol_of_atoms": 1.06, "density_g_per_cm3": 5.13, "volume_Å3_per_atom": 13.34, "magnetic_order": "antiferromagnetic", "kind_of_order_is_decided_in_this_method": true, "net_moment_μB_per_formula_unit": 0.0, "dimensions_of_bonding": 3, "is_polar": true, "nearest_neighbours_Å": {"Fe–Al": 2.6, "Mn–Al": 2.61}, "neighbours": {"Mn": "8 Al (2 at 2.61, 4 at 2.63 and 2 at 2.70 Å), 2 Fe at 2.65 Å and 2 Mn at 2.72 Å [anticuboctahedron]", "Fe": "8 Al (2 at 2.60, 4 at 2.64 and 2 at 2.71 Å), 2 Mn at 2.65 Å and 2 Fe at 2.72 Å [anticuboctahedron]", "Al1": "4 Mn (2 at 2.61 and 2 at 2.70 Å), 4 Fe at 2.64 Å and 4 Al (2 at 2.71 and 2 at 2.72 Å) [anticuboctahedron]", "Al2": "4 Fe (2 at 2.60 and 2 at 2.71 Å), 4 Mn at 2.63 Å and 4 Al (2 at 2.71 and 2 at 2.72 Å) [anticuboctahedron]"}, "lowest_mixture_of_other_formulas": [{"formula": "MnFe5Al6", "space_group": "Cmmm", "share_of_atoms": 0.6, "formation_energy_eV_per_atom": -0.268, "structure_is_from": "Alexandria"}, {"formula": "MnAl", "space_group": "P4/mmm", "share_of_atoms": 0.4, "formation_energy_eV_per_atom": -0.324, "structure_is_from": "the Materials Project"}], "energy_above_that_mixture_meV_per_atom": 33}, "measured": ["Measured on MnAl2Fe (alloy, Pm-3m): saturation moment per atom 0.4725 μB (5 K, vibrating sample magnetometry).", "Measured on MnAl2Fe (alloy, Pm-3m): saturation moment per atom 0.44 μB (2 K, SQUID)."], "notes_on_the_results": {"notes": ["The hull is built from a list of measured and predicted phases of these elements, in the same method. Most of those were relaxed by a learned potential and then loosely by DFT, which in a few left the potential's cell as it was. Where a further search of such a phase's structure and magnetic order ended lower and lowers the hull, that result counts.", "Another structure of this formula, one from our own calculations in space group I4/mmm, lies 33 meV per atom below the crystal. That structure has a formation energy of −0.291 eV per atom and 13.3 Å³ per atom, and is listed with 4 atoms in its primitive cell. On its own mesh of k-points, that structure's gap is zero in r²SCAN."]}, "run_times": {"relaxation_and_ground_state": ["The learned potential PET-OMat, first guess at the structure, which DFT may not use (4 atoms): 12 s on 4 vCPUs (AMD EPYC).", "r²SCAN single point, 12 runs (spin-polarised): from 16 s (4 atoms, 200 k-points) to 34 s (8 atoms, 420 k-points, light settings) on 4 vCPUs (Intel Xeon), summing to 4.8 min.", "r²SCAN single point, 5 runs (8 atoms, spin-polarised): from 7 s (832 k-points) to 17 s (448 k-points, light settings) on 16 vCPUs, summing to 63 s.", "r²SCAN relaxation, 5 runs (spin-polarised): from 13 s (4 atoms, 720 k-points, 7 steps) to 41 s (8 atoms, 360 k-points, 10 steps) on 16 vCPUs (Intel Xeon), summing to 1.9 min.", "r²SCAN single point with band energies (8 atoms, 832 k-points, bands at 354 k-points, spin-polarised): 20 s on 16 vCPUs (Intel Xeon).", "Together these used 73 vCPU-minutes."]}}